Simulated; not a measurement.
{"formula": "Na2C6O6S2Cl4·2H2O", "space_group": "P2_1/c", "property": "spin–orbit splittings at the band edges", "method": {"name": "r²SCAN with spin–orbit coupling", "program": "dft", "known_error": "In our tests on 11 semiconductors with no atom heavier than tellurium, r²SCAN's split-off energies were typically 5% under the measured ones (in Carrier and Wei, arXiv:cond-mat/0403409), while its gaps are usually too narrow, and its spin splittings have had only one test against measurement (Sakano et al., arXiv:1205.3005)."}, "notes": ["The bands, and so the gap, were made self-consistent with spin–orbit coupling, with no atom moved.", "The crystal has an inversion, which with time reversal keeps every level twofold, so no band's spins are split.", "Coordinates of k are in the reciprocal axes of the conventional cell.", "The remaining notes are on the crystal's structure and ground state.", "The gap in r²SCAN+rVV10 is typically 20 to 30% too narrow, by our tests."], "values": {"r²SCAN_gap_without_the_coupling_eV": 3.15, "r²SCAN_gap_with_the_coupling_eV": 3.15, "valence_top_at": "Γ", "conduction_bottom_at": "zone-boundary point k = (0, 0.5, 0.5)", "valence_spin_splitting_meV": 0, "valence_spin_splitting_coefficient_α_eV_Å": 0, "conduction_spin_splitting_meV": 0, "conduction_spin_splitting_coefficient_α_eV_Å": 0}, "structure": {"cell": {"a": 11.457, "b": 5.545, "c": 10.62, "beta": 91.78}, "sites": [["Na", "4e", 0.123, 0.0253, 0.2009], ["H", "4e", 0.107, 0.1344, 0.889], ["H", "4e", 0.1119, 0.5037, 0.2623], ["C", "4e", 0.3761, 0.5086, 0.0122], ["C", "4e", 0.429, 0.1637, 0.4363], ["C", "4e", 0.4491, 0.6754, 0.0745], ["O", "4e", 0.0667, 0.1146, 0.8076], ["O", "4e", 0.1815, 0.2375, 0.5364], ["O", "4e", 0.1802, 0.6141, 0.8978], ["O", "4e", 0.1861, 0.6599, 0.1261], ["S", "4e", 0.2171, 0.5132, 0.0187], ["Cl", "4e", 0.3464, 0.1343, 0.8484], ["Cl", "4e", 0.3968, 0.5949, 0.6652]], "relaxed_in": "r²SCAN+rVV10", "starting_structure": "a measured one from the Crystallography Open Database"}, "ground_state": {"method": "r²SCAN+rVV10", "program": "dft", "energy_above_hull_meV_per_atom": 229, "magnetic_order": "none"}, "notes_on_the_results": {"notes": ["Without the coupling, neither edge is a threefold level that lies clear of the other bands, so no split-off energy is given."]}, "run_times": {"this_property": ["r²SCAN single point, 2 runs (52 atoms): 8 s (16 k-points) and 16 s (72 k-points) on 16 vCPUs (AMD EPYC).", "r²SCAN single point with band energies, 2 runs (52 atoms, 16 k-points): 21 s (bands at 44 k-points) and 24 s (bands at 30 k-points) on 16 vCPUs (AMD EPYC).", "r²SCAN+SOC single point with band energies (52 atoms, 16 k-points, with a search for the band edges over many further k-points): 40 s on 16 vCPUs (Intel Xeon).", "Together these used 29 vCPU-minutes."]}}